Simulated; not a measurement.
{"formula": "Cu2HgSnSe3S", "space_group": "Cm", "property": "electronic permittivity and Born charges", "method": {"name": "HSE06 perturbation theory, with the ions held, on the structure from r²SCAN", "program": "dft", "known_error": "In our tests of HSE06 on 19 crystals without moments, the electronic permittivity was typically 2% from the measured one, and at worst 35% too low."}, "notes": ["HSE06, or a U, can also open a gap in a crystal that is really a metal, and an insulator's response then doesn't apply to it.", "The structure's stability wasn't tested in HSE06.", "The remaining notes are on the crystal's structure and ground state.", "The ground state's two gaps alone don't show whether spin–orbit coupling has inverted the bands.", "r²SCAN puts Cu's and Ag's filled d levels too high, so such a compound's gap is typically 0.6 to 1.1 eV too narrow, and can close."], "caution": "Some of these results are doubtful; see the notes after them.", "structure": {"cell": {"a": 8.185, "b": 8.199, "c": 6.979, "beta": 125.59}, "sites": [["Cu", "4b", 0, 0.2354, 0], ["Hg", "2a", 0.4898, 0, 0.4815], ["Sn", "2a", 0.9987, 0, 0.4839], ["Se", "2a", 0.611, 0, 0.1987], ["Se", "4b", 0.1371, 0.2431, 0.7715], ["S", "2a", 0.0982, 0, 0.2107]], "relaxed_in": "r²SCAN", "starting_structure": "a calculated one from the Open Quantum Materials Database"}, "values": {"electronic_permittivity": null, "refractive_index": null, "principal_refractive_indices": null, "birefringence": null, "reflectance_below_the_gap": null, "electronic_polarisability_Å3_per_formula_unit": null, "electronic_permittivity_tensor": null, "born_charges_e": null}, "ground_state": {"method": "r²SCAN", "program": "dft", "energy_above_hull_meV_per_atom": 11, "magnetic_order": "none"}, "notes_on_the_results": {"notes": ["The numbers that follow are only as calculated, and are too unsure to count as results. The response to a field didn't converge with the k-points of our usual mesh, and no finer one was run.", "Electronic permittivity ε∞, with the ions held: 9.38 along b, and from 9.09 to 9.57 in the plane of a and c, with a mean of 9.35. Well below the gap and above the vibrations, the mean gives a refractive index of 3.058, and the birefringence is 0.079.", "Born charges in e, as means over directions: Cu +1.12, Hg +2.97 (principal values +2.58, +3.16 and +3.16), Sn +2.96, Se1 −2.00 (principal values −2.80, −1.78 and −1.41), Se2 −1.93 (principal values −2.80, −1.77 and −1.23), S −2.31 (principal values −3.35, −2.08 and −1.51).", "The crystal has no gap in r²SCAN, and a separate run found one of 0.41 eV in HSE06. Band gap in HSE06, with spin–orbit coupling: 0.36 eV, against 0.41 eV without it.", "Where the gap without exact exchange is narrow or closed, as it is here, HSE06's electronic permittivity can be far off."]}, "run_times": {"this_property": ["HSE06 single point (8 atoms, 45 k-points): 27 s on 16 vCPUs (AMD EPYC).", "HSE06 DFPT permittivity and Born charges with their ground state (8 atoms, 45 k-points): 18 min on 16 vCPUs (AMD EPYC).", "Together these used 5.0 vCPU-hours."]}}